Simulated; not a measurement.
{"formula": "C3H5Cl3MnN2", "space_group": "C2/c", "property": "magnetic ordering temperature, exchange couplings and magnons", "method": {"name": "r²SCAN+rVV10 fit to collinear orders' energies, with a classical Monte Carlo", "program": "The DFT code and UppASD 6.0.2", "known_error": "On insulators in our tests, it came within a quarter of the measured ordering temperature for 8 of 17, and was mostly too high."}, "notes": ["These values belong to the calculated collinear order, which may well not be the real one, and another order would have others.", "The couplings are from the energies of collinear orders, with the relaxed crystal held. 16 runs were made, in cells of up to 168 atoms. The k-meshes have 18 to 54 points.", "The model leaves out anisotropy, which can hold a collinear order against a small gain.", "The Curie–Weiss temperature is much rougher than an ordering temperature, and can have the wrong sign where couplings compete.", "A coupling's neighbours are the number of such pairs that an atom of its first site has, on average.", "With the same couplings, quantum spins S would have mean-field and Curie–Weiss temperatures (S + 1)/S times as large as these classical ones.", "For Cr, Mn, Fe and Ni, r²SCAN's couplings are about 1.2 to 2.2 times too strong (judging by Alaei et al., arXiv:2504.15764). Classical spins order too low, which partly hides that in the temperature.", "The remaining notes are on the crystal's structure and ground state.", "Without a U, the gap in r²SCAN+rVV10 of a compound with moments on an open d shell can be several times too narrow.", "r²SCAN+rVV10 can choose the wrong magnetic order, or give one to a crystal that really has none."], "caution": "Some of these results are doubtful; see the notes after them.", "values": {"neel_temperature_K": null, "mean_field_temperature_K": null, "curie_weiss_temperature_K": -14, "model_keeps_the_order": false, "magnon_bandwidth_meV": null, "mean_spins_with_what_they_induce_μB": {"Mn": 5.0}, "chief_couplings": [{"pair": "Mn–Mn", "distance_Å": 3.7, "neighbours": 2, "spins": "opposed", "J_meV": -2.17}, {"pair": "Mn–Mn", "distance_Å": 3.85, "neighbours": 2, "spins": "half opposed", "J_meV": 0.92}, {"pair": "Mn–Mn", "distance_Å": 6.5, "neighbours": 2, "spins": "half opposed", "J_meV": -0.04}, {"pair": "Mn–Mn", "distance_Å": 7.41, "neighbours": 2, "spins": "parallel", "J_meV": -0.28}, {"pair": "Mn–Mn", "distance_Å": 7.76, "neighbours": 1, "spins": "parallel", "J_meV": -0.02}, {"pair": "Mn–Mn", "distance_Å": 8.36, "neighbours": 1, "spins": "opposed", "J_meV": -0.38}]}, "structure": {"cell": {"a": 22.297, "b": 3.705, "c": 20.699, "beta": 121.42}, "sites": [["Mn", "8f", 0.2063, 0.0356, 0.2965], ["C", "8f", 0.0155, 0.3941, 0.4281], ["C", "8f", 0.0835, 0.3112, 0.4858], ["C", "8f", 0.1271, 0.434, 0.461], ["N", "8f", 0.0193, 0.4424, 0.8728], ["N", "8f", 0.0866, 0.4186, 0.8928], ["H", "8f", 0.0201, 0.3345, 0.6781], ["H", "8f", 0.0353, 0.3485, 0.0787], ["H", "8f", 0.1005, 0.1796, 0.539], ["H", "8f", 0.0988, 0.3033, 0.8555], ["H", "8f", 0.1833, 0.4254, 0.4871], ["Cl", "8f", 0.0852, 0.0253, 0.2661], ["Cl", "8f", 0.1745, 0.4677, 0.6934], ["Cl", "8f", 0.2418, 0.4629, 0.8903]], "relaxed_in": "r²SCAN+rVV10", "starting_structure": "a measured one from the Crystallography Open Database"}, "ground_state": {"method": "r²SCAN+rVV10", "program": "dft", "energy_above_hull_meV_per_atom": 192, "magnetic_order": "antiferromagnetic", "kind_of_order_is_decided_in_this_method": null}, "notes_on_the_results": {"notes": ["They are fitted to E = −Σ J e·e over pairs of unit vectors, so a positive J favours parallel spins. There are 6 couplings, out to 8.4 Å, which take in those of longer bonds. The fit misses the energies by 0.01 meV per spin, where those energies span 5.6 meV per spin.", "All of one atom's couplings add up to: Mn +4.14 meV. In such a sum each counts as positive where it favours this order. In the model, parallel spins lie 3.8 meV per spin above this order, with the structure held.", "Cooled in UppASD, the model ends in a spiral or canted state, 0.14 meV per spin below this order. That gain is 6.3% of the cooled state's energy. In that state the Mn–Mn pairs at 3.85 Å that are opposed in this order have a mean cosine of +0.22, and the Mn–Mn pairs at 3.85 Å that are parallel in this order have a mean cosine of +0.23.", "In a classical Monte Carlo (UppASD) the cooled state orders at 3.9 K, against 17 K in mean field. Since that state isn't the collinear order that was calculated, neither of its temperatures is given as a value. In one direction its order has next to no stiffness, since its layers or chains are hardly coupled or since couplings cancel, and a lone layer or chain of such spins never quite orders. So the Monte Carlo's figure is only an estimate: the temperature at which the order spreads across the finite sample that was simulated, or across one of its layers. Whether and where the real crystal orders would depend on its anisotropy and on quantum fluctuations, which are left out.", "The remaining notes are on the crystal's structure and ground state.", "Whether the kind of order is decided isn't given, since it didn't pass our checks."]}, "run_times": {"this_property": ["r²SCAN+rVV10 single point, 16 runs (spin-polarised): from 36 s (56 atoms, 54 k-points) to 8.4 min (168 atoms, 18 k-points) on 16 vCPUs (Intel Xeon), summing to 44 min.", "UppASD, classical Heisenberg Monte Carlo temperature scan with the model's ground state (8 spins and 40 couplings per cell, supercells of some thousands of spins): 72 s on 16 vCPUs (AMD EPYC).", "Together these used 12 vCPU-hours."]}}